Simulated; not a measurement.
{"formula": "HfTi2Au6", "space_group": "C2/m", "property": "altermagnetism and spin splitting", "method": {"name": "r²SCAN", "program": "dft", "known_error": "Its classing of a given order agreed with a second analysis for all 137 antiferromagnets in our tests, so it is as sure as the calculated order and structure."}, "notes": ["The values leave out spin–orbit coupling.", "The remaining notes are on the crystal's structure and ground state.", "r²SCAN can give a metal moments that are too large, or that the real one lacks, and can choose the wrong order."], "structure": {"cell": {"a": 4.93, "b": 15.04, "c": 4.93, "beta": 119.91}, "sites": [["Hf", "2a", 0, 0, 0], ["Ti", "4h", 0, 0.1669, 0.5], ["Au", "4i", 0.3295, 0, 0.6665], ["Au", "8j", 0.1662, 0.3334, 0.8348]], "relaxed_in": "r²SCAN", "starting_structure": "a calculated one from the Alexandria database"}, "values": {"is_altermagnet": false, "largest_spin_moment_within_a_sphere_μB": 0.68}, "ground_state": {"method": "r²SCAN", "program": "dft", "energy_above_hull_meV_per_atom": 84, "magnetic_order": "antiferromagnetic"}, "notes_on_the_results": {"notes": ["In the calculated order, spins are parallel out to 3.51 Å, and opposed in 3/4 of the Ti–Ti pairs at 4.94 Å and in none at 5.02 Å. The real crystal's pattern can be another.", "It isn't an altermagnet, since a translation takes one spin's atoms to the other's, which makes the two spins' bands the same at every k-point. None of the orders that were searched is one."]}}